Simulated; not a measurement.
{"formula": "Hg2SeS", "space_group": "P3m1", "property": "surface energy and work function", "of": {"face": "(0 0 0 1)", "terminations": ["Hg, with S at 0.78 Å beneath it as cut", "Se, with Hg at 0.97 Å beneath it as cut"]}, "method": {"name": "r²SCAN+rVV10 on a slab", "program": "dft", "known_error": "In our r²SCAN tests, work functions were 0.2 eV too low on average and up to 0.7 (37 faces of 16 crystals), and five elements' mean surface energies within 21% of measurement; compounds' are untested."}, "notes": ["The surface stress is rough: in our test on one face of a metal, it went from 0.8 to 1.9 N/m with the mesh and the thickness.", "The cut breaks 6.4 Hg–Se (2.67 Å) bonds per nm², for the two new faces together.", "The slab's two sides differ, so its energy and stress are their means, and any pair of numbers is in the order of the terminations.", "The slab is bare and stoichiometric. A learned potential (PET-OMat) chose its cut and starting positions, from which r²SCAN+rVV10 relaxed it, with its middle held. A reconstruction may have been missed, and no other thickness was tried.", "The values leave out spin–orbit coupling."], "caution": "The crystal's structure or ground state is in some doubt; see the notes after the results.", "values": {"mean_surface_energy_J_per_m2": 0.66, "work_function_eV": [3.45, 6.4], "mean_tensile_surface_stress_averaged_over_directions_N_per_m": -0.6, "outer_atoms_move_out_from_slab_middle_A": [{"Hg": -0.58}, {"Se": 0.03}]}, "structure": {"cell": {"a": 4.251, "c": 6.971}, "sites": [["Hg", "1a", 0, 0, 0], ["Hg", "1b", "1/3", "2/3", 0.4777], ["Se", "1a", 0, 0, 0.6174], ["S", "1b", "1/3", "2/3", 0.1117]], "relaxed_in": "r²SCAN+rVV10", "starting_structure": "a calculated one from the Alexandria database", "slab": {"atoms": 8, "thickness_A": 13.9, "surface_cell": {"a": 4.25, "b": 4.25, "gamma": 120.0}}}, "ground_state": {"method": "r²SCAN+rVV10", "program": "dft", "energy_above_hull_meV_per_atom": 43, "magnetic_order": "none"}, "notes_on_the_results": {"notes": ["The remaining notes are on the crystal's structure and ground state.", "Another structure of this formula, one from the Materials Project in space group P-4m2, lies 5 meV per atom below the crystal.", "The ground state's bands, in r²SCAN+rVV10, touch or overlap only slightly, and that functional can close a real gap."]}, "run_times": {"this_property": ["The learned potential PET-OMat, first guess at the structure, which DFT may not use (4 atoms): 9 s on 4 vCPUs (AMD EPYC).", "The learned potential PET-OMat, screening and relaxations of candidate slabs, 3 runs (at most 112 atoms): from 21 s (1 face) to 4.5 min (12 faces) on 16 vCPUs (AMD EPYC), summing to 5.3 min.", "r²SCAN+rVV10 relaxation in a fixed cell, 4 runs (cell with vacuum): from 5 s (8 atoms, 81 k-points, 4 steps) to 3.4 min (32 atoms, 30 k-points, 8 steps) on 16 vCPUs, summing to 5.5 min.", "r²SCAN+rVV10 single point, 4 runs: from 25 s (8 atoms, 1,008 k-points) to 98 s (32 atoms, 56 k-points, cell with vacuum) on 16 vCPUs, summing to 3.5 min.", "r²SCAN+rVV10 single point, 4 runs: from 11 s (8 atoms, 169 k-points, cell with vacuum) to 62 s (4 atoms, 1,872 k-points) on 4 vCPUs (AMD EPYC), summing to 2.5 min.", "r²SCAN+rVV10 single point with band energies, 2 runs (cell with vacuum): 21 s (16 atoms, 104 k-points, bands at 26 k-points) and 55 s (28 atoms, 64 k-points, bands at 20 k-points) on 16 vCPUs (AMD EPYC).", "Together these used 4.3 vCPU-hours.", "These runs were for 4 cuts of its faces together."]}}